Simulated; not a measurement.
{"formula": "ThBiSb", "space_group": "P4/nmm", "property": "orbital make-up of the electronic states", "method": {"name": "r²SCAN+rVV10, with Löwdin's projections of the states", "program": "our DFT code", "known_error": "In our tests on 61 crystals, our DFT code and VASP agreed within 0.05 eV on a centre and 1 point on a share nine times in ten, but another choice of orbitals often changes a share by 10 to 60% of itself, and typically moves a centre by 0.1 eV, or by 0.3 for an early metal's d and 0.7 for a metal's p."}, "notes": ["Our DFT code projects the states on free atoms' orbitals, made orthogonal by Löwdin's method, and our own script averages over energy, so counts and shares are approximate.", "A shell's centre is the mean energy of the middle 80% of its filled states, over all its element's atoms, and its marks are the means around their 10% and 90% points. Its count includes its share of the bonds, so a formally empty shell has one too.", "Energies are from the Fermi level, and states are counted down to −12 eV, or −17 for Th 6d, Bi 6s, Bi 6p, Sb 5s and Sb 5p. A shell may have gaps between its marks, so its centre is a mean and needn't be a level. Weight in a distant band can pull a mark far out, and the centre too.", "Densities of states are of both spins, and are converged to about 5%, except beside narrow peaks and in dips. Those at the Fermi level are averaged over about 0.1 eV, so beside a steep edge they take in its tail.", "The rest of the states lies in shells that aren't named, such as most elements' outer s, or in no orbital, as between the atoms. Most metals' empty p shells aren't projected on, so their neighbours' counts and shares take in part of that weight.", "The d shell of Th is wide enough to take in part of the neighbours' states, so its weight in the filled states and at the Fermi level can be too high.", "The f shell of Th is empty in the free atom, so its count is mixed in from other states, and its weight in the filled states and at the Fermi level depends much on the projection.", "These states are calculated without spin–orbit coupling, which would split Bi 6p, Sb 5p, Th 5f and Th 6d."], "values": {"filled_shells": {"Th 6d": {"electrons_per_atom": 2.7, "centre_eV": null, "lower_mark_eV": null, "upper_mark_eV": -0.9}, "Th 5f": {"electrons_per_atom": 0.5, "centre_eV": -1.22, "lower_mark_eV": -4.2, "upper_mark_eV": -0.3}, "Bi 6s": {"electrons_per_atom": 1.7, "centre_eV": -10.94, "lower_mark_eV": -12.7, "upper_mark_eV": -6.4}, "Bi 6p": {"electrons_per_atom": 3.2, "centre_eV": -2.8, "lower_mark_eV": null, "upper_mark_eV": -0.8}, "Sb 5s": {"electrons_per_atom": 1.5, "centre_eV": -8.78, "lower_mark_eV": -9.2, "upper_mark_eV": -7.5}, "Sb 5p": {"electrons_per_atom": 3.6, "centre_eV": -1.98, "lower_mark_eV": -3.6, "upper_mark_eV": -0.7}}, "states_at_the_fermi_level_per_eV_per_atom": 0.32, "mean_states_per_eV_per_atom_in_ranges_from_the_fermi_level": {"−1.5 to 0 eV": 0.66, "−0.3 to 0 eV": 0.29, "0 to 0.3 eV": 0.31, "0 to 1.5 eV": 0.4}, "shares_at_the_fermi_level_percent": {"Bi 6p": 35, "Sb 5p": 23, "Th 6d": 18, "Th 5f": 17, "Bi 6s": 3, "the rest": 3}, "states_at_the_fermi_level_per_eV_per_atom_of_its_element": {"Th 6d": 0.17, "Th 5f": 0.16, "Bi 6s": 0.033, "Bi 6p": 0.34, "Sb 5s": 0.004, "Sb 5p": 0.22}}, "structure": {"origin_choice": 2, "cell": {"a": 4.475, "c": 9.198}, "sites": [["Th", "2c", 0.25, 0.25, 0.288], ["Bi", "2a", 0.75, 0.25, 0], ["Sb", "2c", 0.25, 0.25, 0.639]], "relaxed_in": "r²SCAN+rVV10", "starting_structure": "a calculated one from the Alexandria database"}, "ground_state": {"method": "r²SCAN+rVV10", "program": "our DFT code", "energy_above_hull_meV_per_atom": 0, "magnetic_order": "none"}, "notes_on_the_results": {"notes": ["Part of Th 6d lies far down, among the s bands, which pull its lower mark down to −8.2 eV, and can pull its centre too, which comes out at −2.67 eV, so neither is given as a value.", "Part of Bi 6p lies far down, among the s bands, which pull its lower mark down to −6.4 eV, so that isn't given as a value.", "Within 1.5 eV of the Fermi level the density of states, per eV and atom and averaged over about 0.1 eV, is highest (1.15) at −0.85 eV. It stays above half of that from −1.08 to −0.43 eV. Within 1.5 eV of the Fermi level it is lowest (0.25) at +0.80 eV."]}, "run_times": {"this_property": ["Our DFT code, r²SCAN+rVV10 single point with density of states (6 atoms, 256 k-points, 1,575-point k-mesh for the density of states): 25 s on 16 vCPUs (Intel Xeon)."]}}